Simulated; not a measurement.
{"property": "core-level binding energies and their shifts (XPS)", "surface": "bare MgO(100)", "species": "F2 (fluorine), after a reaction on the surface. It is split into 2 × F (bonded to the surface's Mg). Within the adsorbate 1 F–F bond opened. Within the slab 5 Mg–O bonds opened and 1 O–O bond formed.", "structure_from": "r²SCAN+rVV10 in our DFT code relaxed it, after a search with a learned potential. That search was for the whole adsorbate and met this product on the way, so other products may lie lower, and the barrier to it wasn't calculated. In that functional it lies at -4.34 eV from the clean slab and the free adsorbate.", "series": ["Core levels of the products of the adsorption of fluorinating gases on bare MgO(100), changing the gas", "Core levels of the products of the adsorption of F2 on bare oxides, changing the oxide"], "slab": "The slab was cut from the bulk crystal, with 3 planes, of which the lowest is held. Its back is bare and relaxed. Here its cell has 48 Mg, 48 O and 2 F in all, on 1.41 nm², which makes 0.71 of the added species per nm².", "definition": "A binding energy is the energy that takes one electron out of that atom's core shell, with the other electrons relaxed and the nuclei held, as in the main line of an X-ray photoelectron spectrum (XPS). It counts from the clean face's vacuum level, with the substrate's own lines held where they are on the clean face, as spectra are aligned in practice. A measured spectrum counts from the sample's Fermi level, and so lies several eV lower, so it's the distances between the lines here, the substrate's included, that compare with one. A shift is this line less the other, so that a positive one is a higher binding energy. Its initial-state part is the change in the depth of the shell's Kohn–Sham level without a hole, and its final-state part is the rest, which is negative where the hole is better screened. Satellites, multiplets and vibrations are left out.", "method": "Plane-wave PAW DFT in VASP 6.6.1, in r²SCAN, HSE06 and PBEsol, all on that one structure, with a cutoff of 450 eV, real-space projectors, Gaussian smearing of 0.05 eV, the Γ point, and the Coulomb kernel cut off across the vacuum. The PAW files are Mg_GW, O and F. Each energy is the difference of two self-consistent total energies, with and without the hole (ΔSCF). The hole is spherical and has no spin, and the rest of the core is frozen. The runs have no spin. The electron leaves the slab. Our own classical correction turns the thin slab, with a hole in every cell, into a thick solid with one hole. It treats the hole as a charge in a layered dielectric (after Komsa and Pasquarello, Phys. Rev. Lett. 110, 095505, 2013), whose permittivity is the slab's own answer to a field in r²SCAN. With a hole the bands' fillings are held, with few or no empty bands, so VASP's warnings of too few bands and of their order are expected. The energy is minimised until a step gains under 3 meV, or for at most 16 steps (twice, if those still gain over 30), in PBEsol from the ground state's orbitals, and then in each other functional from the last one's. That aims at the state which grows out of the ground state, though where the hole pulls an empty level down, electrons can drift into it. Charges are Bader's, from critic2, and count the hole's own. They're only a rough guide to a shift, since a hole makes its atom's basin swell, and the border between two atoms of one element moves easily. So a species' gain of Bader electrons overstates what the hole draws from the slab, most of all where its atom is bonded to the surface. A bond here is a distance within about 0.4 Å of the sum of two covalent radii.", "scale": "The calculation gives only differences, so each functional is made to match one measured line of each element, which no shift depends on: F 1s at 694.31 eV in HF gas (as given by Beach, 1985); Mg 2p3/2 at 49.5 eV from the Fermi level in magnesium (as given by the X-Ray Data Booklet), with HSE06 made to match r²SCAN on MgCp2 gas instead; O 1s at 539.9 eV in H2O gas (as given by Ozaki et al., 2016). ", "known_errors": "Our lab check was on OH, water and small molecules on oxides, half of them on TiO₂. r²SCAN missed 14 measured shifts between two lines of one element in one sample by 0.30 eV on average, or 11% of their mean size (HSE06 by 0.31 eV and PBEsol by 0.29 eV), and by 1.1 at most, and had the right sign in 14 of the 14 of 0.2 eV or more. It missed 4 distances between lines of unlike elements by 0.34 eV on average, or 0.16% (HSE06 by 0.26 eV and PBEsol by 0.53 eV), and by 0.5 at most. That met our own marks. It had no case like this one, with such a species on this sort of substrate, so these values' errors may be larger. The scale of Mg is set in a metallic crystal, and carries over to other materials less well. On such scales r²SCAN's binding energies of gases were off from measurements by -0.1 to +0.1 eV for Sn, -1.2 to -0.3 eV for Ti, -1.1 to -0.3 eV for Cr, +0.3 to +0.4 eV for Fe and +0.2 to +0.9 eV for Co (at most 0.3%), and no other element was tested. A distance between such a line and another element's has that error too, and shifts between like compounds should be surer. On the molecules by which we chose the PAW files, r²SCAN's shifts differed on average from those of all-electron PySCF, whose whole core relaxes, by 0.03 eV for F (3%; 8 molecules; 0.01 eV in the final-state part alone), 0.29 eV for Mg (12%; 4 molecules; 0.07 eV in the final-state part alone) and 0.03 eV for O (2%; 8 molecules; 0.05 eV in the final-state part alone). In tests on a few insulators and semiconductors, a line moved by 0.03 eV on average and 0.16 at most with the holes twice as far apart, at the same coverage (21 holes, in PBEsol); by 0.03 eV on average and 0.10 at most with a thicker slab (9 holes, in PBEsol); by 0.01 eV on average and 0.08 at most with a finer k-mesh (15 holes, in PBEsol); by 0.03 eV on average and 0.13 at most with a cutoff of 600 eV and exact projectors (9 holes, in r²SCAN). Between our thin slabs of one compound, the distance of the substrate's own lines from each other varies by up to about 0.4 eV (0.7 in SrTiO₃). No shift of a surface species from a free molecule was checked against measurements, and such a one also has the error of the face's vacuum level. The lines are for this coverage, and include the field of the species in the other cells. In three PBEsol tests outside metals, a quarter of the coverage moved a line by 0.14 to 0.37 eV, or 14 to 27% of the species' change to the vacuum level. A line also depends on its structure: bonds 0.02 Å shorter moved one molecule's Hf 4f by 0.22 eV.", "not_calculated": "The lines of 3 further sorts of atom in or beside the species.", "substrate": {"about": "Its own lines are of a hole on one atom near the clean slab's middle, which is only 2 Å under its outermost atoms, moved by their initial-state shifts to the mean of that element's atoms there.", "binding_energy_eV": {"Mg 2p3/2": {"r²SCAN": 53.14, "HSE06": 53.14, "PBEsol": 53.01}, "O 1s": {"r²SCAN": 533.87, "HSE06": 533.69, "PBEsol": 534.04}}, "electronic_permittivity_in_the_slab's_middle_in_r²SCAN": 3.1, "change_of_the_vacuum_level_from_the_clean_face's_in_r²SCAN_eV": 0.55}, "lines": [{"line": "F 1s", "atom": "F1", "which_is": "F, bonded to 4 Mg of the surface", "atoms_like_it_with_itself": 1, "bond_lengths_ang": {"surface Mg": [1.98, 2.01, 2.16, 2.26]}, "height_over_the_clean_face's_outermost_heavy_atom_ang": -0.2, "binding_energy_eV": {"r²SCAN": 689.83, "HSE06": 689.6, "PBEsol": 689.8}, "shifts": [{"from": "free F2's F bonded to F", "eV": {"r²SCAN": -6.91, "HSE06": -7.13, "PBEsol": -7.04}, "initial-state_part_in_r²SCAN_eV": -4.59, "final-state_part_in_r²SCAN_eV": -2.32}], "in_r²SCAN": {"bader_charge_without_and_with_the_hole_e": [-0.91, -0.1], "species'_gain_of_bader_electrons_with_the_hole": 0.17, "correction_for_the_hole's_images_already_included_eV": 1.85}}, {"line": "F 1s", "atom": "F2", "which_is": "F, bonded to 2 Mg of the surface", "atoms_like_it_with_itself": 1, "bond_lengths_ang": {"surface Mg": [1.97, 2.01]}, "height_over_the_clean_face's_outermost_heavy_atom_ang": 1.7, "binding_energy_eV": {"r²SCAN": 687.91, "HSE06": 687.75, "PBEsol": 687.98}, "shifts": [{"from": "free F2's F bonded to F", "eV": {"r²SCAN": -8.84, "HSE06": -8.98, "PBEsol": -8.86}, "initial-state_part_in_r²SCAN_eV": -6.85, "final-state_part_in_r²SCAN_eV": -1.99}], "in_r²SCAN": {"bader_charge_without_and_with_the_hole_e": [-0.88, -0.02], "species'_gain_of_bader_electrons_with_the_hole": 0.15, "correction_for_the_hole's_images_already_included_eV": 2.07}}, {"line": "Mg 2p3/2", "atom": "Mg3", "which_is": "surface Mg bonded to 4 O, and to 2 F of the species", "atoms_like_it_with_itself": 1, "bond_lengths_ang": {"O": [2.05, 2.13, 2.17, 2.3], "species F": [1.97, 2.26]}, "height_over_the_clean_face's_outermost_heavy_atom_ang": 0.2, "binding_energy_eV": {"r²SCAN": 54.13, "HSE06": 54.2, "PBEsol": 53.98}, "shifts": [{"from": "the substrate's own line", "eV": {"r²SCAN": 0.99, "HSE06": 1.06, "PBEsol": 0.97}, "initial-state_part_in_r²SCAN_eV": 0.55, "final-state_part_in_r²SCAN_eV": 0.44}], "in_r²SCAN": {"bader_charge_without_and_with_the_hole_e": [1.7, 2.3], "correction_for_the_hole's_images_already_included_eV": 1.89}}, {"line": "O 1s", "atom": "O4", "which_is": "surface O bonded to 5 Mg", "atoms_like_it_with_itself": 1, "bond_lengths_ang": {"Mg": [2.05, 2.05, 2.07, 2.08, 2.09]}, "height_over_the_clean_face's_outermost_heavy_atom_ang": -2.1, "binding_energy_eV": {"r²SCAN": 533.51, "HSE06": 533.33, "PBEsol": 533.69}, "shifts": [{"from": "the substrate's own line", "eV": {"r²SCAN": -0.36, "HSE06": -0.36, "PBEsol": -0.35}, "initial-state_part_in_r²SCAN_eV": -0.3, "final-state_part_in_r²SCAN_eV": -0.06}], "in_r²SCAN": {"bader_charge_without_and_with_the_hole_e": [-1.66, -0.93], "correction_for_the_hole's_images_already_included_eV": 1.74}}, {"line": "Mg 2p3/2", "atom": "Mg5", "which_is": "surface Mg bonded to 5 O, and to F of the species", "atoms_like_it_with_itself": 1, "bond_lengths_ang": {"O": [2.05, 2.06, 2.07, 2.11, 2.13], "species F": [1.98]}, "height_over_the_clean_face's_outermost_heavy_atom_ang": -2.2, "binding_energy_eV": {"r²SCAN": 53.27, "HSE06": 53.29, "PBEsol": 53.13}, "shifts": [{"from": "the substrate's own line", "eV": {"r²SCAN": 0.13, "HSE06": 0.14, "PBEsol": 0.13}, "initial-state_part_in_r²SCAN_eV": 0.04, "final-state_part_in_r²SCAN_eV": 0.09}], "in_r²SCAN": {"bader_charge_without_and_with_the_hole_e": [1.67, 2.3], "correction_for_the_hole's_images_already_included_eV": 1.73}}, {"line": "Mg 2p3/2", "atom": "Mg6", "which_is": "surface Mg bonded to 5 O, and to F of the species", "atoms_like_it_with_itself": 1, "bond_lengths_ang": {"O": [2.01, 2.03, 2.05, 2.11, 2.33], "species F": [2.16]}, "height_over_the_clean_face's_outermost_heavy_atom_ang": 0.0, "binding_energy_eV": {"r²SCAN": 54.21, "HSE06": 54.28, "PBEsol": 54.06}, "shifts": [{"from": "the substrate's own line", "eV": {"r²SCAN": 1.07, "HSE06": 1.14, "PBEsol": 1.06}, "initial-state_part_in_r²SCAN_eV": 0.71, "final-state_part_in_r²SCAN_eV": 0.36}], "in_r²SCAN": {"bader_charge_without_and_with_the_hole_e": [1.68, 2.29], "correction_for_the_hole's_images_already_included_eV": 1.86}}, {"line": "Mg 2p3/2", "atom": "Mg7", "which_is": "surface Mg bonded to 3 O, and to F of the species", "atoms_like_it_with_itself": 1, "bond_lengths_ang": {"O": [2.0, 2.0, 2.13], "species F": [2.01]}, "height_over_the_clean_face's_outermost_heavy_atom_ang": 0.6, "binding_energy_eV": {"r²SCAN": 54.37, "HSE06": 54.47, "PBEsol": 54.21}, "shifts": [{"from": "the substrate's own line", "eV": {"r²SCAN": 1.23, "HSE06": 1.33, "PBEsol": 1.2}, "initial-state_part_in_r²SCAN_eV": 0.74, "final-state_part_in_r²SCAN_eV": 0.49}], "in_r²SCAN": {"bader_charge_without_and_with_the_hole_e": [1.7, 2.29], "correction_for_the_hole's_images_already_included_eV": 1.92}}], "agreement_of_the_functionals": {"shifts_whose_sign_they_agree_on": 7, "shifts_whose_sign_they_disagree_on": 0, "their_mean_span": "0.10 eV, or 3% of the shifts' mean size"}, "clean_face's_top_atoms'_binding_energies_in_r²SCAN_eV": ["O bonded to 5 Mg, 0.0 Å deep: 533.71", "Mg bonded to 5 O, 0.0 Å deep: 53.87"], "structure": {"about": "In Å, with z along the outward normal. The atoms with lines are numbered, and the rest of the species and the slab's nearest atoms follow.", "cell_ang": [[11.866, 0.0, 0.0], [0.0, 11.866, 0.0], [0.0, 0.0, 16.0]], "atoms": ["F1 0.00 0.00 0.00", "F2 -1.49 -0.19 1.95", "Mg3 -1.73 -1.40 0.42", "O4 -1.63 1.60 -1.91", "Mg5 -0.20 0.13 -1.96", "Mg6 1.42 1.61 0.24", "Mg7 -1.89 1.41 0.79", "O -0.17 2.31 1.26", "O -3.27 0.11 0.14", "Mg 1.38 -1.45 0.15", "O 2.78 0.11 0.23", "Mg -0.19 3.07 -1.91", "O 2.81 3.11 0.22", "O -3.15 -2.86 0.24", "O -0.17 0.12 -4.02", "Mg -3.10 3.05 -1.85", "O -1.65 -1.35 -1.87", "Mg -1.65 1.61 -3.98", "Mg -3.12 0.13 -1.88", "O 1.30 1.61 -1.86", "O 1.33 -1.37 -1.91", "O -0.16 -2.82 0.24", "O -3.14 3.07 0.31", "O -0.13 3.36 0.18", "Mg -4.67 1.60 0.15", "Mg 4.29 1.61 0.17", "Mg -1.65 -1.36 -3.98", "Mg 1.31 1.61 -3.98", "Mg 1.31 -1.36 -3.98", "Mg -1.65 -4.31 0.18", "Mg -4.65 -1.36 0.17"]}, "run_times": ["the ground state of a slab in VASP, in PBEsol and then r²SCAN and then HSE06, with its answer to a field (98 atoms): 233 s on 16 vCPUs (AMD EPYC).", "a core hole of a slab in VASP, in PBEsol and then r²SCAN and then HSE06, 7 runs (98 atoms): 235 to 379 s each on 16 vCPUs (AMD EPYC)."]}